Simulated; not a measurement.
{"formula": "MgIn2VF6", "space_group": "Fm-3m", "property": "electric field gradients and quadrupole couplings", "method": {"name": "r²SCAN+U (U = 1 eV on V)", "program": "dft", "known_error": "In our tests on 74 crystals, none a known magnet or with a U, 83 quadrupole couplings lay typically 10% from the measured ones, but small ones can be far off, and in four salts with nearly degenerate d orbitals Fe's Mössbauer splittings were mostly 1.6 to 3 times too large."}, "notes": ["The gradients are for atoms at rest. Vzz is the tensor's principal value of largest size.", "Spin–orbit coupling is left out, which can move the gradients at and beside In. In our tests it moved some heavy elements' by next to nothing, and Bi's in Bi₂Se₃ by over half.", "The gradients are those of the magnetic state, whose order, uneven filling of the orbitals or slight distortion can give a site a gradient or an asymmetry that the structure's symmetry forbids. Where it makes a site's atoms differ, the largest is given.", "The remaining notes are on the crystal's structure and ground state.", "In our tests on five chlorides and bromides, the gap in r²SCAN with a U was up to 1.5 eV too narrow. We have tested no fluoride, whose gap may be several eV too narrow.", "r²SCAN+U can choose the wrong magnetic order, or give one to a crystal that really has none."], "caution": "The crystal's structure or ground state is in some doubt; see the notes after the results.", "values": {"sites": {"Mg": {"Vzz_1e21_V_per_m2": 0.0}, "In": {"Vzz_1e21_V_per_m2": 0.0}, "V": {"Vzz_1e21_V_per_m2": 0.0}, "F": {"Vzz_1e21_V_per_m2": 5.63, "asymmetry": 0.0, "Vzz_axis": "along ⟨100⟩ (along its bonds to Mg and V)"}}}, "structure": {"cell": {"a": 8.254}, "sites": [["Mg", "4a", 0, 0, 0], ["In", "8c", 0.25, 0.25, 0.25], ["V", "4b", 0.5, 0.5, 0.5], ["F", "24e", 0.244, 0, 0]], "relaxed_in": "r²SCAN+U (U = 1 eV on V)", "starting_structure": "a calculated one from the Alexandria database"}, "ground_state": {"method": "r²SCAN+U", "program": "dft", "energy_above_hull_meV_per_atom": 76, "magnetic_order": "ferromagnetic", "kind_of_order_is_decided_in_this_method": false}, "notes_on_the_results": {"notes": ["Among the atoms of F, Vzz lies along 3 different directions.", "By Löwdin's projections, F's p orbital along the axis of Vzz holds 1.88 electrons, and the two across it 1.92 each on average. These counts move charge from anions to cations, so they compare only between sites with like neighbours, and to about 0.03 electron. In our tests an imbalance of under 0.2 electron followed the gradient poorly.", "The remaining notes are on the crystal's structure and ground state.", "The magnetic order is undecided, since the lowest states are too close to rank with confidence.", "The gap depends on the order: in r²SCAN+U and on the same k-points, another state, with opposed spins and no net moment, has a gap that is 0.07 eV wider."]}, "run_times": {"this_property": ["r²SCAN+U single point with electric field gradients (10 atoms, 8×8×8 k-mesh, spin-polarised): 31 s on 4 vCPUs (AMD EPYC).", "r²SCAN+U single point (10 atoms, 8×8×8 k-mesh, spin-polarised): 22 s on 4 vCPUs (AMD EPYC).", "Together these used 3.5 vCPU-minutes."]}}